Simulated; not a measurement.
{"formula": "CaFe4Sb12", "space_group": "Im-3", "property": "relaxed structure and ground state", "method": {"name": "PBE0", "program": "dft", "in_general": "The crystal is relaxed with density functional theory in a plane-wave PAW code, using PBE0, a hybrid functional with a quarter of exact exchange, with spin. DFT starts from a learned potential's guess (PET-MAD or PET-OMat) where that lies near the starting structure, and from the starting structure too where the guess goes far. A few collinear magnetic orders are tried wherever a moment survives, and the relaxation keeps the starting symmetry unless such an order lowers it. All this is at 0 K, for perfectly ordered crystals, without zero-point energy, spin–orbit coupling, a Hubbard U or long-range dispersion forces. Here r²SCAN relaxes each crystal first and searches its magnetic orders. PBE0 then relaxes it again on a coarser k-mesh, and its energy is corrected to the usual mesh by the change that r²SCAN shows between the two. In HSE06, where we tested it, that leaves an error of about 2 meV per atom in an insulator, and up to 20 in a metal. Where both functionals give a crystal no moments and a gap of over 0.15 eV, and r²SCAN shows that the coarser mesh displaces its structure, that is corrected in the same way.", "caveats": ["In a magnetic alloy or element, PBE0 has several states of the d orbitals, and one of lower symmetry may lie below this one. In our tests in HSE06 one did in four of eight such metals, by 0.04 to 0.21 eV per atom. Opposed spins can themselves lower the symmetry and reach such a state, so the difference between the two orders may be off by as much."]}, "notes": ["In a magnetic alloy or element, PBE0 has several states of the d orbitals, and one of lower symmetry may lie below this one. In our tests in HSE06 one did in four of eight such metals, by 0.04 to 0.21 eV per atom. Opposed spins can themselves lower the symmetry and reach such a state, so the difference between the two orders may be off by as much.", "PBE0 began from r²SCAN's result, and ran on a coarser k-mesh. Its energy is corrected to the usual mesh by the change that r²SCAN shows between the two, which in a metal leaves it uncertain by 5 to 20 meV per atom."], "structure": {"cell": {"a": 9.247}, "sites": [["Ca", "2a", 0, 0, 0], ["Fe", "8c", 0.25, 0.25, 0.25], ["Sb", "24g", 0, 0.1565, 0.3399]], "relaxed_in": "PBE0", "starting_structure": "a calculated one from the Materials Project", "before_relaxation": {"space_group": "Im-3", "cell": {"a": 9.159}, "sites": [["Ca", "2a", 0, 0, 0], ["Fe", "8c", 0.25, 0.25, 0.25], ["Sb", "24g", 0, 0.1606, 0.3349]]}}, "values": {"volume_Å3_per_atom": 23.25, "density_g_per_cm3": 7.24, "formation_energy_eV_per_atom": -0.046, "band_gap_eV": 0.0, "magnetic_order": "antiferromagnetic", "net_spin_moment_μB_per_formula_unit": 0.0, "largest_atomic_spin_moment_μB": 2.1}, "notes_on_the_results": {"notes": ["Relaxed CaFe₄Sb₁₂: space group Im-3, 17 atoms in the primitive cell, 23.25 Å³ per atom, 7.24 g/cm³", "Neighbours: Ca has 12 Sb at 3.46 Å [distorted icosahedron]. Fe has 6 Sb at 2.60 Å [octahedron, angles 85 to 95°]. Sb has 2 Fe at 2.60 Å (125° apart), 2 Sb at 2.89 and 2.96 Å and 1 Ca at 3.46 Å.", "Formation energy: −0.046 eV per atom, from fcc Ca (space group Fm-3m), ferromagnetic bcc Fe (space group Im-3m) and rhombohedral Sb (space group R-3m).", "Magnetism: antiferromagnetic, with no net moment. Spins are opposed in all of the Fe–Fe pairs at 4.62 Å and in none at 6.54 Å. The spins form alternating (111) layers, 2.7 Å apart. The moments within atomic spheres, whose radii are about 0.4 of each atom's shortest bond and so grow with it, are Fe ±2.10 μB. r²SCAN searched the magnetic orders from ten collinear starts, and its best with opposed spins was then relaxed in PBE0, as were parallel spins. In PBE0 it lies 108 meV per Fe below them, give or take 85 on these k-meshes. In r²SCAN itself, the best order with opposed spins lies 46 meV per Fe below parallel spins.", "r²SCAN had relaxed the crystal to 22.90 Å³ per atom.", "Band gap (PBE0): none, so it is a metal. The run keeps the crystal's symmetry, so it would miss a gap that needs orbitals or charges to order."]}, "run_times": {"this_calculation": ["r²SCAN single point, 8 runs: from 10 s (17 atoms, 3×3×3 k-mesh, spin-polarised) to 24 s (17 atoms, 108 k-points, spin-polarised, light settings) on 4 vCPUs (AMD EPYC), summing to 2.1 min.", "r²SCAN single point, 15 runs (spin-polarised): from 10 s (17 atoms, 5×5×5 k-mesh, light settings) to 30 s (34 atoms, 128 k-points) on 16 vCPUs (AMD EPYC), summing to 4.5 min.", "r²SCAN relaxation, 5 runs (spin-polarised): from 14 s (17 atoms, 5×5×5 k-mesh, 5 steps) to 40 s (34 atoms, 54 k-points, 6 steps) on 16 vCPUs (AMD EPYC), summing to 1.8 min.", "PBE0 single point, 2 runs (34 atoms, 2×2×2 k-mesh, spin-polarised): 11 to 14 min each on 32 vCPUs (AMD EPYC).", "PBE0 single point, 4 runs (17 atoms, 16 k-points, spin-polarised): 2.5 to 3.9 min each on 16 vCPUs (AMD EPYC), summing to 13 min.", "PBE0 relaxation (34 atoms, 2×2×2 k-mesh, spin-polarised, 6 steps): 36 min on 32 vCPUs (AMD EPYC).", "PBE0 relaxation (17 atoms, 16 k-points, spin-polarised, 5 steps): 12 min on 16 vCPUs (AMD EPYC).", "Together these used 41 vCPU-hours."]}}